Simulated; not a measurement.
{"formula": "Fr2ZnFe(CN)6", "space_group": "Fm-3m", "property": "relaxed structure and formation energy", "method": {"name": "r²SCAN", "program": "dft", "known_error": "On compounds other than oxides and halides in our tests, it missed measured formation enthalpies by 0.06 eV per atom and volumes by 1.6% on average."}, "notes": ["DFT took every step of the relaxation. No distortion of lower symmetry was looked for, except any that an order of spins or orbitals brings, so the crystal may be unstable against one.", "The values with spin–orbit coupling rest on a further run, with no atom moved. All the others leave it out.", "The hull is built from a list of measured and predicted phases of these elements, in the same method. Most of those were relaxed by a learned potential and then loosely by DFT, which in a few left the potential's cell as it was.", "Our list of phases has no other structure of this formula, so none was compared.", "Nearly all the compounds of Fr from which the hull is built are copies of like elements' compounds, so a missing competing phase is likelier than usual.", "Francium has no stable isotope, so this crystal is radioactive.", "The gap in r²SCAN is typically 20 to 30% too narrow, by our tests."], "structure": {"cell": {"a": 10.373}, "sites": [["Fr", "8c", 0.25, 0.25, 0.25], ["Zn", "4a", 0, 0, 0], ["Fe", "4b", 0.5, 0.5, 0.5], ["C", "24e", 0.3185, 0, 0], ["N", "24e", 0.2059, 0, 0]], "relaxed_in": "r²SCAN", "before_relaxation": {"source": "a guess, made by putting other elements into another crystal's structure, with its cell estimated from like compounds, by learned potentials and a fit to DFT's volumes", "space_group": "Fm-3m", "cell": {"a": 10.45}, "sites": [["Fr", "8c", 0.25, 0.25, 0.25], ["Zn", "4a", 0, 0, 0], ["Fe", "4b", 0.5, 0.5, 0.5], ["C", "24e", 0.3189, 0, 0], ["N", "24e", 0.2057, 0, 0]]}}, "values": {"formation_energy_eV_per_atom": -0.211, "energy_above_hull_meV_per_atom": 0, "band_gap_eV": 4.64, "gap_is_direct": false, "least_direct_gap_eV": 4.72, "density_g_per_cm3": 4.31, "volume_Å3_per_atom": 17.44, "magnetic_order": "none", "formation_energy_with_spin_orbit_eV_per_atom": -0.21, "band_gap_with_spin_orbit_eV": 4.62, "least_direct_gap_with_spin_orbit_eV": 4.69, "dimensions_of_bonding": 3, "is_polar": false, "nearest_neighbours_Å": {"C–N": 1.17, "Fe–C": 1.88, "Zn–N": 2.14, "Fr–N": 3.7}, "neighbours": {"Fr": "12 N at 3.70 Å and 12 C at 3.74 Å", "Zn": "6 N at 2.14 Å [ZnN₆ octahedron]", "Fe": "6 C at 1.88 Å [FeC₆ octahedron]", "C": "1 N at 1.17 Å, 1 Fe at 1.88 Å (N–C–Fe 180°) and 4 Fr at 3.74 Å", "N": "1 C at 1.17 Å, 1 Zn at 2.14 Å (C–N–Zn 180°) and 4 Fr at 3.70 Å"}, "lowest_mixture_of_other_formulas": [{"formula": "Fr2CN2", "space_group": "Immm", "share_of_atoms": 0.312, "formation_energy_eV_per_atom": -0.492, "structure_is_by_analogy": true}, {"formula": "ZnCN2", "space_group": "I-42d", "share_of_atoms": 0.25, "formation_energy_eV_per_atom": -0.149, "structure_is_from": "the Materials Project"}, {"formula": "C", "share_of_atoms": 0.25}, {"formula": "FeN", "space_group": "F-43m", "share_of_atoms": 0.125, "formation_energy_eV_per_atom": -0.15, "structure_is_from": "the Materials Project"}, {"formula": "N2", "space_group": "Pa-3", "share_of_atoms": 0.062, "formation_energy_eV_per_atom": -0.016, "structure_is_from": "the Materials Project"}], "energy_above_that_mixture_meV_per_atom": 0}, "notes_on_the_results": {"notes": ["The formation energy is relative to bcc Fr (a calculated form, as the solid has never been made), hcp Zn, ferromagnetic bcc Fe, graphite and N₂ molecules.", "The relaxed crystal is itself among the listed phases, one built by analogy with a form of Cs₂ZnFeC₆N₆.", "No moments survive from a start with parallel spins.", "The band gap is indirect, from X to a point near k = (0.33, 0, 0). The least direct gap lies at X. Here k is in the reciprocal axes of the conventional cell."]}, "run_times": {"relaxation_and_ground_state": ["r²SCAN single point, 3 runs (16 atoms): from 6 s (3×3×3 k-mesh) to 24 s (3×3×3 k-mesh, spin-polarised) on 4 vCPUs (Intel Xeon), summing to 40 s.", "r²SCAN relaxation (16 atoms, 3×3×3 k-mesh, 5 steps): 27 s on 4 vCPUs (Intel Xeon).", "r²SCAN single point with band energies, 2 runs (16 atoms, 3×3×3 k-mesh): 8 s (bands at 9 k-points) and 10 s (bands at 22 k-points) on 4 vCPUs (Intel Xeon).", "r²SCAN+SOC single point with band energies (16 atoms, 3×3×3 k-mesh, bands at 8 k-points): 25 s on 16 vCPUs (Intel Xeon).", "Together these used 12 vCPU-minutes."]}}